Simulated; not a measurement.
{"formula": "C15H10Cl2O", "space_group": "P-1", "property": "self-trapping of a carrier as a small polaron", "of": {"carrier": "electron"}, "method": {"name": "r²SCAN+rVV10 supercell at one k-point, searched from several distortions in PBEsol, with the carrier's self-interaction avoided by taking its energy from an orbital of the distorted, neutral cell and its forces from a run with a twentieth of it", "program": "VASP 6.6.1, with our DFT code for the permittivities", "known_error": "In 34 cases in oxides and halides, of which only three were free holes, it agreed with measurement on whether a carrier traps itself."}, "notes": ["A starting distortion around a single atom was calculated for C, and for no other element.", "Only a few of the crystal's bonds and sites were distorted, so a trap elsewhere isn't ruled out.", "The remaining notes are on the crystal's structure and ground state.", "In a crystal of molecules, the gap in r²SCAN+rVV10 was typically 35 to 45% narrower than by G₀W₀ in our tests."], "structure": {"cell": {"a": 5.83, "b": 7.149, "c": 14.552, "alpha": 102, "beta": 95.1, "gamma": 93.11}, "sites": [["C", "2i", -0.0008, 0.206, 0.4623], ["C", "2i", 0.0163, 0.0714, 0.2918], ["C", "2i", 0.0684, 0.6373, 0.3773], ["C", "2i", 0.0838, 0.0309, 0.7951], ["C", "2i", 0.1025, 0.519, 0.2084], ["C", "2i", 0.114, 0.903, 0.6309], ["C", "2i", 0.152, 0.7069, 0.4679], ["C", "2i", 0.1977, 0.5436, 0.3025], ["C", "2i", 0.2217, 0.4368, 0.1338], ["C", "2i", 0.3099, 0.1116, 0.8071], ["C", "2i", 0.3416, 0.9827, 0.642], ["C", "2i", 0.4161, 0.477, 0.3202], ["C", "2i", 0.4365, 0.0878, 0.7297], ["C", "2i", 0.4381, 0.3744, 0.1539], ["C", "2i", 0.465, 0.6089, 0.7535], ["H", "2i", 0.0666, 0.4318, 0.8063], ["H", "2i", 0.1118, 0.3432, 0.6426], ["H", "2i", 0.1476, 0.4189, 0.0614], ["H", "2i", 0.1921, 0.134, 0.3009], ["H", "2i", 0.3332, 0.7016, 0.491], ["H", "2i", 0.2988, 0.664, 0.7401], ["H", "2i", 0.3849, 0.1904, 0.8759], ["H", "2i", 0.3884, 0.8485, 0.2614], ["H", "2i", 0.445, 0.9654, 0.583], ["H", "2i", 0.4928, 0.4909, 0.3922], ["O", "2i", 0.2112, 0.222, 0.4779], ["Cl", "2i", 0.0729, 0.9393, 0.1074], ["Cl", "2i", 0.4094, 0.7295, 0.9381]], "relaxed_in": "r²SCAN+rVV10", "starting_structure": "a measured one from the Crystallography Open Database"}, "values": {"trapping_energy_eV": 0.0}, "ground_state": {"method": "r²SCAN+rVV10", "program": "our DFT code", "energy_above_hull_meV_per_atom": 218, "magnetic_order": "none"}, "notes_on_the_results": {"notes": ["The supercell has 112 atoms, and its images lie 9.0 Å apart. In that cell, at one mean-value k-point, away from Γ, VASP relaxed three starting distortions with PBEsol, in which none bound the electron, and then the likeliest of them with r²SCAN+rVV10. In r²SCAN+rVV10, at that k-point, the undistorted cell's lowest empty orbital is 74% on C and 24% on O, counting only what lies within spheres about the atoms, which would miss much of it if it is s-like.", "No self-trapped electron was found. From the likeliest starting structure it spread too far to count as localised in both functionals, even when the forces that it exerts on the atoms were artificially increased. So the trapping energy is given as 0. A large polaron, wider than the cell, isn't ruled out."]}, "run_times": {"this_property": ["Our DFT code, r²SCAN single point, 2 runs (56 atoms): 6 s (24 k-points) and 15 s (72 k-points) on 16 vCPUs (AMD EPYC).", "Our DFT code, r²SCAN single point with band energies, 2 runs (56 atoms, 24 k-points): 8 s (bands at 22 k-points) and 24 s (bands at 54 k-points) on 16 vCPUs.", "Our DFT code, r²SCAN DFPT Γ-point phonons, permittivity and Born charges with their ground state (56 atoms, 32 k-points, further k-points of its own for the field's response): 6.3 min on 16 vCPUs (Intel Xeon).", "pydefect, finite-size charge corrections: 6 s on 4 vCPUs (Intel Xeon)."]}}